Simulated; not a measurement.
{"formula": "RbMnSn2Cl8", "space_group": "P-1", "property": "effective masses", "method": {"name": "r²SCAN+U+rVV10 without spin–orbit coupling or phonons, as the bare bands' conductivity masses, averaged over each edge's carriers at 300 K", "program": "The DFT code and BoltzTraP2 26.3.1", "known_error": "We have no test on magnets, whose masses depend strongly on the functional and the U."}, "notes": ["A carrier's mass is the harmonic mean over directions.", "The distance to the next band is the least at one k-point, among the states within 0.1 eV of the edge.", "A density-of-states mass is that of one band with both spins which would hold as many carriers.", "The moments are held in their order, which a real crystal may have lost at 300 K. Another order, even of nearly the same energy, can halve or double a heavy mass.", "Values are capped at 50 mₑ. A heavier mass is only rough, and the interpolation's noise can make it far too light.", "These masses can depend strongly on the U, and with the same U two codes differed by a quarter in one of our tests. Real carriers in such a crystal may hop as small polarons, which are left out.", "Coordinates of k are in the reciprocal axes of the conventional cell.", "The remaining notes are on the crystal's structure and ground state.", "In our tests on five chlorides and bromides, the gap in r²SCAN with a U was up to 1.5 eV too narrow.", "r²SCAN+U+rVV10 can choose the wrong magnetic order, or give one to a crystal that really has none."], "caution": "Some of these results are doubtful; see the notes after them.", "structure": {"cell": {"a": 6.443, "b": 6.41, "c": 8.424, "alpha": 84.61, "beta": 70.32, "gamma": 84.53}, "sites": [["Rb", "1a", 0, 0, 0], ["Mn", "1b", 0, 0, 0.5], ["Sn", "2i", 0.3917, 0.4453, 0.2639], ["Cl", "2i", 0.0852, 0.2705, 0.6207], ["Cl", "2i", 0.2025, 0.7686, 0.6266], ["Cl", "2i", 0.2415, 0.5239, 0.0078], ["Cl", "2i", 0.3664, 0.0577, 0.2247]], "relaxed_in": "r²SCAN+U+rVV10 (U = 1.7 eV on Mn)", "starting_structure": "a calculated one from the Alexandria database"}, "values": {"electron_mass_mₑ": 1.8, "electron_masses_by_direction_mₑ": {"at 8° from [1−11]": 0.88, "at 26° from [110]": 1.8, "at 15° from [10−1]": "over 50"}, "electron_density_of_states_mass_mₑ": 2.4, "effective_density_of_conduction_states_at_300_K_per_cm3": 9.6e+19, "conduction_bottom_at": "zone-boundary point k = (0.5, 0.5, 0.5)", "distance_to_the_next_conduction_band_of_its_spin_eV": 2.93, "distance_to_the_conduction_bottom_of_the_other_spin_eV": 2.32, "hole_mass_mₑ": 1.5, "hole_masses_by_direction_mₑ": {"at 16° from [11−1]": 0.96, "at 20° from [1−1−1]": 1.4, "at 8° from a": 4.0}, "hole_density_of_states_mass_mₑ": 1.4, "effective_density_of_valence_states_at_300_K_per_cm3": 4.3e+19, "valence_top_at": "zone-boundary point k = (0, 0.5, 0.5)", "distance_to_the_next_valence_band_of_its_spin_eV": 0.28, "distance_to_the_valence_top_of_the_other_spin_eV": 0.01}, "ground_state": {"method": "r²SCAN+U+rVV10", "program": "dft", "energy_above_hull_meV_per_atom": 122, "magnetic_order": "ferromagnetic", "kind_of_order_is_decided_in_this_method": false}, "notes_on_the_results": {"notes": ["Electrons, whose edge lies at the zone-boundary point k = (0.5, 0.5, 0.5): 0.88 mₑ at 8° from [1−11], 1.83 at 26° from [110] and 72 at 15° from [10−1], with a harmonic mean of 1.76. Their density-of-states mass, that of one band with both spins which would hold as many carriers as all their valleys do, is 2.44 mₑ. At the edge's own wavevector, the next band of its spin lies 3.19 eV higher. Among the states within 0.1 eV of the edge, that vertical distance falls to about 2.93 eV. The other spin's edge lies about 2.32 eV higher.", "The gap of these bands, 0.70 eV, is well under HSE06's, 1.43, but HSE06 can overstate the gaps of such compounds, so either may be the nearer.", "The remaining notes are on the crystal's structure and ground state.", "The crystal's relaxation moved far from the starting structure.", "The magnetic order is undecided, since the lowest states are too close to rank with confidence.", "The gap depends on the order: in r²SCAN+U+rVV10 and on the same k-points, another state, with opposed spins and no net moment, has a gap that is 0.06 eV wider."]}, "run_times": {"this_property": ["r²SCAN+U+rVV10 single point with band energies, 5 runs (12 atoms, 144 k-points, spin-polarised): from 37 s (bands at 99 k-points) to 65 s (bands at 320 k-points) on 16 vCPUs (Intel Xeon), summing to 3.8 min.", "BoltzTraP2, band interpolation and Boltzmann transport (12 atoms, 5 bands, 618 irreducible k-points): 12 s on 4 vCPUs (AMD EPYC).", "Together these used 62 vCPU-minutes."]}}